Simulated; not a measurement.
{"material": "amorphous SiO₂/largely crystalline HfO₂ with an oxide layer of 75% La and 25% Lu", "family": "dipole layers between amorphous silica and largely crystalline hafnia", "design": {"dopant": "Lu", "codopant": "La", "share": 75}, "added_cations_1e14_per_cm2": {"La": 5.44, "Lu": 1.81}, "method": "Learned potentials made this structure. NEP89 quenched the two films, and PET-MAD relaxed them, and then, with every mass set to 25 u, melted the middle of the stack at 5000 K, held it at 3200 K for 4.5 ps, cooled it to 1400 K in 9 ps and then to 100 K, and relaxed it. r²SCAN at 500 eV (PAW, Γ point, dipole correction) then relaxed it for up to 12 steps, towards 0.12 eV/Å. Atoms tagged 0 stayed where the potentials put them, and those tagged 2 moved as one body. The undoped stacks' and crystalline oxides' values were calculated beforehand in the DFT code, with the same PAW files. A threshold shift is the vacuum step of a blank, which is the same stack with a layer of HfO₂, less this stack's.", "check_against_measurements": "This method missed its check: for six elements, differences between mean shifts were 0.32 V off, where 0.25 was allowed and predicting no change gives 0.44. That supports a large change's direction, and not its size. The other quantities are unchecked. No measured shift was compared for Lu.", "limits": "There is no silicon channel, gate metal or fixed charge, and the layer was put at the interface by hand. The potentials have no explicit long-range electrostatics. PET-MAD's energies favour large dipoles more than r²SCAN's do, so it probably exaggerates differences between layers. The slab's free faces can set its gap. The melt's height is fixed by an assumed volume for each oxide, which the added thickness mostly repeats.", "note": "This is one small glass. Its step scatters from glass to glass by 0.6 to 1.2 V, depending on the layer, so only the mean of many is a prediction. A state's shares are as the DFT code divides it among the atoms, and another division would give other shares.", "zero_of_the_shifts": "The blank only adds HfO₂ to HfO₂, which should shift nothing, yet its vacuum step lies 0.26 ± 0.05 V from that of the stack with no layer, for an unknown cause. So the zero of these shifts is unsure by about that much, and those from the blank were mostly more negative than the measured ones.", "threshold_shift_of_all_cells_V": {"mean": -0.518, "standard_error": 0.065, "cells": 128, "mean_from_the_stack_with_no_layer": -0.254}, "r2SCAN": {"vacuum_step_hafnia_less_silica_eV": 0.013, "slab_gap_eV": 4.077, "highest_filled_state_shares": {"Si": 0.0, "O": 0.95, "Hf": 0.04, "La": 0.0, "Lu": 0.0}, "lowest_empty_state_shares": {"Si": 0.21, "O": 0.68, "Hf": 0.01, "La": 0.1, "Lu": 0.0}, "threshold_shift_V": -2.155, "largest_force_left_eV_per_angstrom": 0.085, "dopants": {"La": {"effective_coordination_number": 4.81, "oxygen_bond_angstrom": 2.366, "share_of_its_oxygens_on_Si": 0.2, "share_of_its_oxygens_on_Hf": 0.76}, "Lu": {"effective_coordination_number": 4.74, "oxygen_bond_angstrom": 2.157, "share_of_its_oxygens_on_Si": 0.44, "share_of_its_oxygens_on_Hf": 0.44}}, "Si_O_Si_bridges": 43, "oxygens_on_one_Si": 10, "O_O_bonds": 0}, "structure_from_the_learned_potentials": {"cell_angstrom": [10.5, 10.5, 30.0], "elements": "Si Si O O O Si O Si Si O O Si O O Si O O O O O O Si O O Si Si Si Si O O O Si O O O O Si O Si O O O O O Si O O O Si O O Si O Si O O Si O O O Si O Si O O O O O Si O Si O Hf O Hf O O O O O O O O O Hf Hf Hf Hf O O O O O O O Hf Hf Hf O O O O O Hf Hf O O O O Hf O Hf O O O Hf O Hf Hf O Hf O O Hf O O O O Hf Hf Hf O Hf O O O O O Hf O Hf O O O O La O La Lu O O O La Lu O O O La La La O O O O", "tags": "11010011101110000100101101000010011000100000001101111100010111110011101111111111112121212122211211222122222122221212212212121221212111212111122211111111111111111111", "positions_angstrom": [[5.939, 3.921, 14.316], [5.689, 7.488, 9.676], [6.332, 1.3, 5.392], [4.819, 4.831, 14.986], [5.314, 8.679, 8.599], [4.929, 1.329, 6.246], [4.739, 2.436, 10.657], [8.755, 3.619, 10.615], [2.554, 1.066, 13.901], [9.841, 3.925, 7.119], [7.369, 3.43, 11.432], [7.364, 0.11, 12.891], [1.392, 3.738, 11.627], [1.359, 10.039, 5.638], [8.41, 9.022, 7.586], [3.289, 8.158, 5.819], [5.456, 6.79, 6.615], [9.716, 2.335, 11.086], [3.045, 9.826, 7.831], [9.927, 9.384, 7.157], [4.421, 6.597, 10.22], [8.284, 3.799, 7.581], [2.066, 1.471, 10.537], [9.13, 7.625, 11.355], [10.483, 0.13, 6.284], [10.024, 7.343, 12.736], [7.74, 1.018, 6.166], [6.879, 6.454, 7.31], [4.402, 2.863, 6.326], [0.426, 1.409, 7.154], [1.076, 1.347, 13.34], [3.821, 6.833, 6.598], [3.861, 0.31, 5.555], [5.281, 3.542, 12.878], [3.762, 2.508, 18.615], [8.003, 7.577, 6.981], [0.567, 2.962, 7.545], [3.082, 6.84, 8.076], [0.823, 2.497, 10.693], [7.867, 2.301, 7.153], [8.279, 9.181, 9.178], [9.19, 0.723, 5.412], [6.716, 6.516, 8.929], [3.444, 5.372, 5.971], [4.472, 10.071, 8.605], [1.948, 3.514, 6.971], [6.353, 1.177, 12.216], [4.154, 10.433, 10.177], [2.856, 9.693, 6.201], [0.787, 6.322, 12.282], [8.361, 0.687, 13.996], [3.335, 5.792, 9.252], [6.509, 8.148, 10.914], [8.828, 5.111, 14.583], [8.104, 3.951, 9.172], [0.556, 2.949, 9.163], [3.469, 4.04, 6.921], [2.839, 10.036, 14.414], [7.447, 10.14, 6.948], [0.124, 8.649, 13.367], [5.974, 2.658, 11.734], [3.601, 0.994, 12.561], [0.808, 5.19, 11.137], [9.739, 4.92, 10.795], [3.98, 4.497, 8.426], [5.157, 0.792, 7.779], [1.92, 5.598, 10.007], [8.18, 10.018, 11.632], [3.618, 1.278, 10.972], [7.414, 4.981, 6.885], [8.093, 8.704, 10.737], [9.148, 6.542, 13.855], [9.05, 4.886, 18.256], [2.698, 0.392, 20.49], [7.602, 1.797, 20.384], [7.598, 6.127, 18.505], [8.764, 2.057, 16.577], [8.707, 5.174, 16.214], [9.487, 5.083, 20.32], [4.941, 5.344, 19.932], [8.272, 0.465, 19.06], [0.083, 6.156, 18.335], [2.399, 9.568, 24.6], [5.896, 7.725, 20.937], [2.397, 2.884, 23.074], [9.845, 0.71, 17.768], [5.896, 8.133, 23.08], [0.33, 6.583, 20.443], [4.147, 6.729, 22.594], [5.836, 0.573, 20.164], [9.398, 9.564, 24.604], [7.646, 9.251, 22.787], [2.396, 1.508, 24.546], [9.511, 7.866, 20.911], [9.488, 2.322, 20.96], [4.149, 0.218, 24.171], [2.382, 9.506, 19.021], [6.851, 2.437, 17.083], [2.397, 6.758, 24.549], [0.647, 9.251, 22.784], [0.65, 6.73, 22.593], [0.466, 10.39, 19.329], [0.647, 4.001, 22.781], [5.897, 2.884, 23.074], [7.648, 0.217, 24.172], [2.395, 4.316, 24.6], [7.646, 6.731, 22.593], [7.243, 4.911, 14.143], [4.146, 1.48, 22.59], [7.648, 5.468, 24.173], [0.65, 1.479, 22.588], [9.397, 2.884, 23.074], [2.409, 2.848, 20.981], [5.898, 4.312, 24.603], [7.827, 3.222, 18.888], [4.147, 5.468, 24.175], [7.648, 1.48, 22.589], [1.888, 6.307, 17.395], [0.648, 5.467, 24.172], [9.398, 6.754, 24.547], [0.882, 1.609, 20.427], [4.148, 4.002, 22.786], [5.723, 4.096, 17.462], [9.397, 8.134, 23.078], [2.346, 4.194, 16.98], [4.15, 9.254, 22.783], [9.397, 1.504, 24.542], [2.828, 0.243, 17.581], [2.398, 8.134, 23.077], [4.195, 1.724, 20.457], [0.648, 0.218, 24.17], [4.17, 8.523, 19.102], [3.965, 7.043, 20.425], [0.687, 2.319, 18.485], [5.897, 9.562, 24.608], [2.173, 7.966, 20.888], [9.398, 4.314, 24.601], [2.474, 5.824, 19.433], [4.004, 4.519, 18.376], [5.941, 2.969, 20.986], [2.274, 2.068, 17.033], [5.898, 1.502, 24.541], [7.648, 4.002, 22.784], [5.894, 6.753, 24.549], [6.465, 9.528, 13.723], [4.283, 8.819, 12.953], [3.664, 6.996, 13.604], [6.504, 9.188, 19.0], [9.946, 1.948, 14.563], [1.416, 6.575, 15.48], [9.863, 3.989, 14.121], [6.426, 2.636, 15.128], [0.963, 9.008, 15.469], [7.38, 9.979, 15.739], [2.951, 2.195, 15.017], [1.578, 8.252, 17.669], [6.589, 8.383, 16.767], [2.653, 5.093, 14.312], [6.186, 6.248, 16.426], [7.1, 5.503, 20.695], [6.284, 0.598, 17.147], [0.695, 1.103, 16.127], [9.35, 9.701, 16.552], [3.96, 6.249, 17.245]]}, "structure_after_r2SCAN": {"cell_angstrom": [10.5, 10.5, 30.0], "elements": "Si Si O O O Si O Si Si O O Si O O Si O O O O O O Si O O Si Si Si Si O O O Si O O O O Si O Si O O O O O Si O O O Si O O Si O Si O O Si O O O Si O Si O O O O O Si O Si O Hf O Hf O O O O O O O O O Hf Hf Hf Hf O O O O O O O Hf Hf Hf O O O O O Hf Hf O O O O Hf O Hf O O O Hf O Hf Hf O Hf O O Hf O O O O Hf Hf Hf O Hf O O O O O Hf O Hf O O O O La O La Lu O O O La Lu O O O La La La O O O O", "tags": "11010011101110000100101101000010011000100000001101111100010111110011101111111111112121212122211211222122222122221212212212121221212111212111122211111111111111111111", "positions_angstrom": [[5.991, 4.221, 14.268], [5.7, 7.492, 9.692], [6.332, 1.3, 5.392], [4.867, 5.109, 14.955], [5.314, 8.679, 8.599], [4.929, 1.329, 6.246], [4.786, 2.553, 10.647], [8.774, 3.694, 10.624], [2.566, 1.323, 13.883], [9.841, 3.925, 7.119], [7.397, 3.569, 11.456], [7.415, 0.263, 12.882], [1.402, 3.827, 11.61], [1.359, 10.039, 5.638], [8.41, 9.022, 7.586], [3.289, 8.158, 5.819], [5.456, 6.79, 6.615], [9.729, 2.417, 11.106], [3.045, 9.826, 7.831], [9.927, 9.384, 7.157], [4.441, 6.586, 10.208], [8.284, 3.799, 7.581], [2.113, 1.564, 10.513], [9.144, 7.708, 11.349], [10.483, 0.13, 6.284], [10.099, 7.504, 12.699], [7.74, 1.018, 6.166], [6.879, 6.454, 7.31], [4.402, 2.863, 6.326], [0.426, 1.409, 7.154], [1.093, 1.583, 13.291], [3.821, 6.833, 6.598], [3.861, 0.31, 5.555], [5.31, 3.747, 12.86], [3.846, 2.87, 18.622], [8.003, 7.577, 6.981], [0.567, 2.962, 7.545], [3.082, 6.84, 8.076], [0.842, 2.555, 10.72], [7.867, 2.301, 7.153], [8.279, 9.181, 9.178], [9.19, 0.723, 5.412], [6.716, 6.516, 8.929], [3.444, 5.372, 5.971], [4.472, 10.071, 8.605], [1.948, 3.514, 6.971], [6.38, 1.327, 12.234], [4.184, 10.521, 10.168], [2.856, 9.693, 6.201], [0.794, 6.409, 12.254], [8.462, 0.86, 13.929], [3.345, 5.799, 9.257], [6.511, 8.18, 10.916], [8.843, 5.374, 14.574], [8.104, 3.951, 9.172], [0.556, 2.949, 9.163], [3.469, 4.04, 6.921], [2.822, 10.305, 14.438], [7.447, 10.14, 6.948], [0.255, 8.838, 13.2], [5.994, 2.809, 11.753], [3.629, 1.185, 12.552], [0.81, 5.268, 11.124], [9.753, 5.002, 10.744], [3.98, 4.497, 8.426], [5.157, 0.792, 7.779], [1.916, 5.653, 9.982], [8.143, 10.106, 11.599], [3.665, 1.396, 10.952], [7.414, 4.981, 6.885], [8.08, 8.761, 10.75], [9.242, 6.814, 13.905], [9.098, 5.291, 18.272], [2.799, 0.731, 20.465], [7.695, 2.147, 20.377], [7.648, 6.53, 18.503], [8.803, 2.252, 16.52], [8.7, 5.419, 16.204], [9.538, 5.458, 20.305], [4.989, 5.69, 19.918], [8.367, 0.794, 19.078], [0.146, 6.54, 18.319], [2.481, 9.918, 24.6], [5.972, 8.06, 20.936], [2.479, 3.233, 23.075], [9.931, 0.987, 17.777], [5.978, 8.482, 23.08], [0.41, 6.952, 20.449], [4.229, 7.079, 22.594], [5.927, 0.918, 20.193], [9.48, 9.914, 24.605], [7.728, 9.601, 22.788], [2.478, 1.857, 24.547], [9.601, 8.231, 20.909], [9.576, 2.663, 20.952], [4.231, 0.568, 24.172], [2.486, 9.854, 18.98], [6.937, 2.815, 17.065], [2.479, 7.108, 24.55], [0.729, 9.601, 22.784], [0.732, 7.08, 22.593], [0.562, 10.695, 19.326], [0.729, 4.351, 22.782], [5.979, 3.234, 23.075], [7.73, 0.567, 24.173], [2.477, 4.666, 24.601], [7.727, 7.081, 22.594], [7.272, 5.242, 14.066], [4.228, 1.83, 22.591], [7.73, 5.817, 24.173], [0.732, 1.829, 22.589], [9.479, 3.233, 23.074], [2.477, 3.184, 20.975], [5.98, 4.662, 24.604], [7.936, 3.57, 18.846], [4.229, 5.817, 24.176], [7.73, 1.829, 22.59], [1.954, 6.672, 17.388], [0.73, 5.817, 24.172], [9.48, 7.104, 24.548], [0.973, 1.931, 20.428], [4.23, 4.352, 22.787], [5.802, 4.467, 17.441], [9.479, 8.483, 23.079], [2.412, 4.519, 16.96], [4.232, 9.604, 22.783], [9.479, 1.853, 24.543], [2.972, 0.626, 17.604], [2.48, 8.484, 23.078], [4.287, 2.07, 20.456], [0.73, 0.568, 24.171], [4.258, 8.857, 19.102], [4.038, 7.386, 20.43], [0.762, 2.611, 18.463], [5.979, 9.911, 24.609], [2.244, 8.309, 20.874], [9.48, 4.664, 24.602], [2.539, 6.188, 19.4], [4.073, 4.863, 18.353], [6.036, 3.33, 20.974], [2.335, 2.39, 17.024], [5.98, 1.852, 24.542], [7.73, 4.352, 22.785], [5.976, 7.103, 24.55], [6.525, 9.727, 13.773], [4.309, 9.083, 13.023], [3.645, 7.23, 13.518], [6.6, 9.506, 19.042], [9.969, 2.191, 14.575], [1.416, 6.837, 15.476], [9.854, 4.23, 14.105], [6.54, 2.962, 15.089], [0.89, 9.239, 15.388], [7.421, 10.366, 15.79], [2.962, 2.493, 14.954], [1.693, 8.628, 17.576], [6.619, 8.762, 16.792], [2.676, 5.332, 14.345], [6.238, 6.611, 16.403], [7.152, 5.838, 20.706], [6.313, 1.006, 17.183], [0.77, 1.365, 16.122], [9.391, 9.97, 16.574], [4.025, 6.59, 17.201]]}, "run_times": ["melt and quench of 2 cells with the learned potential PET-MAD, 64 runs (164 atoms): 2,238 to 6,788 s each on 4 vCPUs (AMD EPYC, Intel Xeon).", "r²SCAN relaxation, 128 runs (164 atoms): 142 to 1,430 s each on 16 vCPUs (AMD EPYC, Intel Xeon).", "HSE06 single point, 4 runs (164 atoms): 454 to 847 s each on 16 vCPUs (AMD EPYC, Intel Xeon)."]}